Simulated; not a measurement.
{"material": "amorphous SiO₂/largely crystalline HfO₂ with an oxide layer of 50% Na and 50% Ti", "family": "dipole layers between amorphous silica and largely crystalline hafnia", "design": {"dopant": "Ti", "codopant": "Na", "share": 50}, "added_cations_1e14_per_cm2": {"Na": 3.63, "Ti": 3.63}, "method": "Learned potentials made this structure. NEP89 quenched the two films, and PET-MAD relaxed them, and then, with every mass set to 25 u, melted the middle of the stack at 5000 K, held it at 3200 K for 4.5 ps, cooled it to 1400 K in 9 ps and then to 100 K, and relaxed it. r²SCAN at 500 eV (PAW, Γ point, dipole correction) then relaxed it for up to 12 steps, towards 0.12 eV/Å. Atoms tagged 0 stayed where the potentials put them, and those tagged 2 moved as one body. The undoped stacks' and crystalline oxides' values were calculated beforehand in the DFT code, with the same PAW files. A threshold shift is the vacuum step of a blank, which is the same stack with a layer of HfO₂, less this stack's.", "check_against_measurements": "This method missed its check: for six elements, differences between mean shifts were 0.32 V off, where 0.25 was allowed and predicting no change gives 0.44. That supports a large change's direction, and not its size. The other quantities are unchecked. No measured shift was compared for Na. Measured with Ti alone, in other stacks: about +0.25 V for 1 nm of its oxide (Maeng et al., Applied Physics Letters 96, 082905, 2010).", "limits": "There is no silicon channel, gate metal or fixed charge, and the layer was put at the interface by hand. The potentials have no explicit long-range electrostatics. PET-MAD's energies favour large dipoles more than r²SCAN's do, so it probably exaggerates differences between layers. The slab's free faces can set its gap. The melt's height is fixed by an assumed volume for each oxide, which the added thickness mostly repeats.", "note": "This is one small glass. Its step scatters from glass to glass by 0.6 to 1.2 V, depending on the layer, so only the mean of many is a prediction. A state's shares are as the DFT code divides it among the atoms, and another division would give other shares.", "zero_of_the_shifts": "The blank only adds HfO₂ to HfO₂, which should shift nothing, yet its vacuum step lies 0.26 ± 0.05 V from that of the stack with no layer, for an unknown cause. So the zero of these shifts is unsure by about that much, and those from the blank were mostly more negative than the measured ones.", "threshold_shift_of_all_cells_V": {"mean": -0.97, "standard_error": 0.075, "cells": 127, "mean_from_the_stack_with_no_layer": -0.704}, "r2SCAN": {"vacuum_step_hafnia_less_silica_eV": -1.495, "slab_gap_eV": 2.791, "highest_filled_state_shares": {"O": 0.93, "Si": 0.05, "Hf": 0.0, "Na": 0.02, "Ti": 0.0}, "lowest_empty_state_shares": {"O": 0.18, "Si": 0.01, "Hf": 0.02, "Na": 0.0, "Ti": 0.78}, "threshold_shift_V": 0.205, "largest_force_left_eV_per_angstrom": 0.12, "dopants": {"Na": {"effective_coordination_number": 4.23, "oxygen_bond_angstrom": 2.402, "share_of_its_oxygens_on_Si": 0.82, "share_of_its_oxygens_on_Hf": 0.24}, "Ti": {"effective_coordination_number": 3.91, "oxygen_bond_angstrom": 1.833, "share_of_its_oxygens_on_Si": 0.43, "share_of_its_oxygens_on_Hf": 0.36}}, "Si_O_Si_bridges": 42, "oxygens_on_one_Si": 12, "O_O_bonds": 0}, "structure_from_the_learned_potentials": {"cell_angstrom": [10.5, 10.5, 28.0], "elements": "O O O Si O Si Si Si Si O O O Si O O Si O O Si O Si O O Si O Si O Si O Si O O O O O Si O O Si O Si O O O O O O Si O O O O O O O Si O Si Si Si Si O Si O O O O O Si O O O O Hf O Hf Hf O O O O O O O O O Hf Hf O O O Hf O Hf O O O O Hf O Hf O O O Hf O Hf Hf O O O O Hf Hf Hf O Hf Hf O Hf O O O Hf Hf Hf O O O Hf O Hf O O O O O O O O Hf O O O O Na Na O Na Na Ti O Ti O O O O O Ti O O Ti", "tags": "101001111001011111000011000010001111110101010010000100011110101101010100221221221222211121211122222122112111212212211112111122121221112121111222111111111111111111", "positions_angstrom": [[1.355, 4.405, 10.262], [8.64, 5.703, 7.354], [2.016, 9.816, 9.11], [5.654, 4.928, 6.544], [6.681, 10.021, 8.654], [5.418, 0.471, 8.629], [8.816, 4.866, 11.131], [1.876, 4.65, 14.086], [0.923, 6.002, 10.004], [6.353, 4.644, 7.99], [8.553, 8.902, 7.236], [9.077, 3.733, 12.178], [1.719, 0.686, 8.335], [5.176, 3.559, 11.89], [4.391, 6.318, 11.892], [4.501, 2.23, 11.129], [3.457, 2.915, 10.09], [5.33, 1.256, 10.076], [2.967, 1.622, 5.766], [2.766, 3.223, 5.455], [8.082, 9.222, 8.733], [2.188, 3.916, 7.824], [7.823, 7.814, 9.529], [1.441, 10.264, 15.194], [8.873, 7.211, 5.207], [7.969, 4.474, 8.201], [9.904, 9.843, 5.195], [2.728, 4.519, 6.408], [7.56, 5.891, 11.465], [0.227, 0.651, 5.736], [0.451, 7.987, 6.576], [4.494, 1.259, 5.272], [0.815, 3.465, 14.272], [1.088, 8.686, 15.053], [8.402, 4.138, 9.683], [3.252, 8.749, 8.806], [1.247, 1.927, 9.303], [6.22, 8.149, 11.606], [8.563, 2.838, 5.813], [0.362, 0.868, 14.744], [8.208, 5.837, 5.783], [4.293, 9.88, 8.177], [2.876, 1.287, 7.36], [3.938, 1.223, 12.285], [8.455, 3.114, 7.427], [5.592, 3.574, 5.679], [1.141, 6.122, 13.936], [9.53, 8.482, 6.022], [0.432, 0.506, 7.351], [6.58, 5.996, 5.736], [1.726, 0.815, 5.074], [1.774, 7.16, 10.598], [4.114, 5.325, 6.67], [0.811, 6.047, 8.362], [7.326, 1.817, 5.398], [7.62, 7.484, 11.132], [3.968, 9.039, 12.533], [4.132, 10.459, 13.362], [4.61, 7.898, 11.539], [1.43, 6.865, 7.11], [2.107, 3.349, 9.344], [1.761, 5.754, 5.959], [4.516, 4.895, 12.681], [9.95, 5.946, 10.71], [8.563, 4.352, 5.127], [2.98, 4.369, 12.938], [5.712, 1.647, 7.511], [4.13, 8.186, 10.025], [5.797, 2.002, 5.94], [9.034, 10.174, 9.656], [2.737, 7.598, 7.741], [9.898, 2.016, 5.432], [8.179, 3.034, 21.113], [9.653, 10.033, 22.498], [2.714, 4.94, 15.443], [9.654, 3.033, 22.498], [1.815, 8.283, 21.394], [6.127, 7.967, 15.468], [0.449, 4.781, 22.865], [2.928, 6.533, 21.11], [9.572, 4.667, 18.844], [5.65, 6.535, 20.916], [8.508, 1.284, 22.926], [3.256, 4.783, 22.924], [8.177, 6.536, 21.114], [1.397, 0.032, 16.884], [5.463, 3.072, 18.839], [3.002, 1.316, 17.663], [0.448, 8.284, 22.868], [6.785, 8.215, 19.02], [5.648, 10.033, 20.917], [5.208, 9.858, 18.787], [4.279, 4.763, 19.056], [0.225, 6.485, 18.69], [0.402, 3.032, 20.91], [5.697, 1.283, 22.873], [2.931, 3.033, 21.109], [8.508, 8.285, 22.926], [4.402, 3.032, 22.5], [4.039, 2.998, 17.235], [7.066, 1.284, 21.402], [3.255, 1.284, 22.923], [4.194, 6.281, 17.076], [3.948, 10.222, 17.275], [7.067, 4.784, 21.4], [5.592, 0.117, 14.066], [5.358, 6.569, 18.809], [0.345, 10.072, 18.624], [0.399, 10.032, 20.911], [6.824, 4.811, 19.299], [0.4, 6.534, 20.911], [8.509, 4.786, 22.925], [7.811, 1.113, 17.509], [7.064, 8.285, 21.403], [1.818, 4.782, 21.394], [1.378, 3.069, 17.093], [2.911, 4.748, 17.466], [10.221, 2.559, 15.703], [9.69, 1.91, 17.764], [4.399, 10.033, 22.501], [1.039, 8.313, 19.138], [4.29, 1.327, 19.203], [1.603, 4.784, 19.189], [7.618, 8.292, 16.942], [1.816, 1.284, 21.394], [9.653, 6.534, 22.497], [9.112, 6.916, 17.611], [5.697, 4.782, 22.87], [9.037, 9.847, 17.975], [4.4, 6.532, 22.5], [5.652, 3.032, 20.916], [8.023, 4.854, 17.525], [8.202, 1.503, 15.471], [6.556, 10.092, 17.188], [3.255, 8.283, 22.922], [3.533, 7.438, 14.804], [0.448, 1.284, 22.865], [6.881, 1.304, 19.296], [1.431, 6.372, 17.115], [1.48, 1.282, 19.221], [0.343, 3.127, 18.86], [2.927, 10.034, 21.11], [8.177, 10.034, 21.113], [5.696, 8.283, 22.875], [4.229, 8.175, 19.125], [7.477, 3.905, 13.766], [0.312, 2.11, 12.516], [8.837, 8.223, 11.923], [0.79, 7.942, 12.406], [9.357, 1.885, 9.19], [5.062, 6.61, 15.407], [6.672, 6.265, 17.074], [9.209, 9.994, 11.574], [9.034, 4.144, 15.953], [2.887, 0.078, 14.466], [8.304, 9.239, 15.264], [6.936, 3.056, 17.406], [8.144, 0.427, 12.795], [7.462, 0.073, 14.411], [5.371, 5.229, 14.051], [0.294, 10.344, 11.97], [1.895, 7.041, 15.347]]}, "structure_after_r2SCAN": {"cell_angstrom": [10.5, 10.5, 28.0], "elements": "O O O Si O Si Si Si Si O O O Si O O Si O O Si O Si O O Si O Si O Si O Si O O O O O Si O O Si O Si O O O O O O Si O O O O O O O Si O Si Si Si Si O Si O O O O O Si O O O O Hf O Hf Hf O O O O O O O O O Hf Hf O O O Hf O Hf O O O O Hf O Hf O O O Hf O Hf Hf O O O O Hf Hf Hf O Hf Hf O Hf O O O Hf Hf Hf O O O Hf O Hf O O O O O O O O Hf O O O O Na Na O Na Na Ti O Ti O O O O O Ti O O Ti", "tags": "101001111001011111000011000010001111110101010010000100011110101101010100221221221222211121211122222122112111212212211112111122121221112121111222111111111111111111", "positions_angstrom": [[1.344, 4.377, 10.258], [8.64, 5.703, 7.354], [2.062, 9.823, 9.103], [5.654, 4.928, 6.544], [6.681, 10.021, 8.654], [5.412, 0.449, 8.577], [8.856, 4.886, 11.122], [1.956, 4.647, 13.746], [0.96, 5.989, 9.994], [6.353, 4.644, 7.99], [8.553, 8.902, 7.236], [9.129, 3.729, 12.142], [1.719, 0.686, 8.335], [5.316, 3.556, 11.712], [4.51, 6.332, 11.712], [4.536, 2.26, 11.009], [3.523, 2.976, 9.975], [5.318, 1.214, 10.024], [2.967, 1.622, 5.766], [2.766, 3.223, 5.455], [8.082, 9.222, 8.733], [2.188, 3.916, 7.824], [7.847, 7.814, 9.526], [1.404, 10.255, 14.889], [8.873, 7.211, 5.207], [7.969, 4.474, 8.201], [9.904, 9.843, 5.195], [2.728, 4.519, 6.408], [7.606, 5.915, 11.473], [0.227, 0.651, 5.736], [0.451, 7.987, 6.576], [4.494, 1.259, 5.272], [0.924, 3.441, 13.922], [1.098, 8.676, 14.685], [8.424, 4.164, 9.68], [3.286, 8.762, 8.745], [1.269, 1.917, 9.332], [6.278, 8.2, 11.592], [8.563, 2.838, 5.813], [0.313, 0.854, 14.472], [8.208, 5.837, 5.783], [4.307, 9.87, 8.063], [2.876, 1.287, 7.36], [3.87, 1.313, 12.152], [8.455, 3.114, 7.427], [5.592, 3.574, 5.679], [1.197, 6.102, 13.6], [9.53, 8.482, 6.022], [0.432, 0.506, 7.351], [6.58, 5.996, 5.736], [1.726, 0.815, 5.074], [1.862, 7.12, 10.556], [4.114, 5.325, 6.67], [0.811, 6.047, 8.362], [7.326, 1.817, 5.398], [7.668, 7.504, 11.129], [3.979, 9.102, 12.346], [4.112, 10.519, 13.165], [4.678, 7.932, 11.431], [1.43, 6.865, 7.11], [2.118, 3.352, 9.322], [1.761, 5.754, 5.959], [4.627, 4.896, 12.46], [9.989, 5.967, 10.704], [8.563, 4.352, 5.127], [3.087, 4.361, 12.632], [5.712, 1.647, 7.511], [4.221, 8.202, 9.916], [5.797, 2.002, 5.94], [9.077, 10.182, 9.588], [2.737, 7.598, 7.741], [9.898, 2.016, 5.432], [8.152, 3.056, 20.721], [9.626, 10.055, 22.106], [2.786, 4.948, 15.097], [9.628, 3.055, 22.106], [1.789, 8.305, 21.002], [6.172, 8.008, 15.079], [0.422, 4.803, 22.473], [2.902, 6.555, 20.718], [9.565, 4.673, 18.441], [5.623, 6.557, 20.524], [8.481, 1.306, 22.534], [3.23, 4.805, 22.532], [8.15, 6.558, 20.722], [1.399, -0.016, 16.566], [5.452, 3.093, 18.442], [3.009, 1.323, 17.265], [0.421, 8.306, 22.476], [6.784, 8.246, 18.638], [5.622, 10.055, 20.525], [5.221, 9.9, 18.392], [4.272, 4.783, 18.685], [0.217, 6.493, 18.299], [0.375, 3.054, 20.518], [5.67, 1.305, 22.481], [2.904, 3.055, 20.717], [8.481, 8.307, 22.534], [4.376, 3.054, 22.108], [4.041, 3.016, 16.855], [7.039, 1.306, 21.01], [3.228, 1.306, 22.531], [4.161, 6.339, 16.735], [3.98, 10.253, 16.873], [7.041, 4.806, 21.008], [5.565, 0.202, 13.854], [5.344, 6.605, 18.43], [0.322, 10.095, 18.271], [0.373, 10.054, 20.519], [6.817, 4.839, 18.91], [0.373, 6.556, 20.519], [8.482, 4.808, 22.533], [7.821, 1.146, 17.124], [7.037, 8.306, 21.011], [1.791, 4.803, 21.002], [1.369, 3.099, 16.703], [2.915, 4.76, 17.105], [10.238, 2.606, 15.308], [9.707, 1.9, 17.388], [4.373, 10.055, 22.109], [1.009, 8.324, 18.748], [4.264, 1.349, 18.818], [1.592, 4.796, 18.811], [7.644, 8.324, 16.57], [1.79, 1.306, 21.002], [9.626, 6.556, 22.105], [9.101, 6.926, 17.232], [5.67, 4.804, 22.478], [9.024, 9.86, 17.616], [4.374, 6.554, 22.108], [5.625, 3.054, 20.524], [8.015, 4.89, 17.138], [8.17, 1.561, 15.113], [6.575, 10.125, 16.798], [3.228, 8.305, 22.53], [3.58, 7.437, 14.452], [0.421, 1.306, 22.473], [6.856, 1.326, 18.903], [1.415, 6.357, 16.732], [1.479, 1.309, 18.842], [0.341, 3.141, 18.468], [2.901, 10.055, 20.718], [8.15, 10.056, 20.721], [5.669, 8.305, 22.483], [4.236, 8.223, 18.744], [7.418, 3.705, 13.632], [0.553, 2.143, 12.125], [8.892, 8.251, 11.895], [0.833, 8.011, 12.244], [9.357, 1.914, 9.158], [5.118, 6.635, 15.104], [6.643, 6.293, 16.697], [9.273, 10.008, 11.478], [9.028, 4.172, 15.579], [2.865, 0.134, 14.249], [8.361, 9.292, 14.932], [6.931, 3.087, 17.028], [8.111, 0.51, 12.52], [7.438, 0.103, 14.123], [5.45, 5.19, 13.847], [0.372, 10.35, 11.843], [1.941, 7.044, 14.995]]}, "run_times": ["melt and quench of 2 cells with the learned potential PET-MAD, 64 runs (162 atoms): 1,758 to 5,861 s each on 4 vCPUs (AMD EPYC, Intel Xeon).", "r²SCAN relaxation, 127 runs (162 atoms): 90 to 885 s each on 16 vCPUs (AMD EPYC, Intel Xeon).", "HSE06 single point, 4 runs (162 atoms): 445 to 780 s each on 16 vCPUs (AMD EPYC, Intel Xeon)."]}